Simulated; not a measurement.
{"title": "Mo dissolved in Ti", "series": ["Guests in Ti, on the host's site", "Mo in elemental metals, on the host's site"], "method": "Plane-wave PAW DFT in our DFT code, in a neutral periodic cell of the ideal crystal, of fixed size, at 0 K, with no zero-point energy or spin–orbit coupling. The learned potential PET-OMat-S 1.0 proposed starting structures, and gives none of the values. r²SCAN relaxed them with quicker settings: a 2×2×2 k-mesh, a smearing of 0.2 eV, coarser grids, larger cores for a host's late metals, and plane waves that fade out around 390 eV. r²SCAN's energies are single points at those structures, on a 6×6×5 mesh (interpolated from a coarser one) with that cutoff at 450 eV and a search for lower electronic and magnetic states, and are extrapolated from a smearing of 0.1 eV to none. PBEsol, RPBE and optB86b-vdW gave single points on the coarse mesh, with spin only where r²SCAN has moments and with those structures stretched to each one's own lattice, and take r²SCAN's correction for the mesh.", "definitions": "A solution energy is that of putting one guest atom in the crystal, and is positive where that costs energy. The guest comes from body-centred cubic Mo. A removed host atom joins the host. A relaxation volume is by how much the defect would swell the crystal at a fixed shape (which the bulk modulus also assumes), from the cell's pressure. The strain energy is roughly what that swelling would take off the solution energy, and hasn't been taken off. A route's highest saddle includes the making of any vacancy, and so is its activation energy in equilibrium, along its easiest direction. Routes and sites that aren't listed aren't compared, and may be lower.", "known_errors": "These solution energies haven't been checked against measurements. In metals, solutes' activation energies by vacancies were on average 6% off the measured ones, and their differences 74%. That misses our mark for the differences. In tests, a final mesh 1.6 times as dense moved 9 solution energies by 0.03 eV on average (0.9% of their size, and 0.06 eV at most). Cells of twice the size moved 15 solution energies by 0.05 eV on average (1.4% of their size, and 0.19 eV at most). VASP in our DFT code's place moved 9 solution energies by 0.01 eV on average (0.3% of their size, and 0.03 eV at most).", "doubts": ["Some of these results are doubtful; see the notes after them."], "host": {"name": "Ti", "structure": "hexagonal close-packed", "space_group": "P6_3/mmc (194)", "r²SCAN lattice constants, Å": [2.936, 2.936, 4.639], "r²SCAN bulk modulus, GPa": 117, "supercell": "96 sites, at least 11.74 Å from their images"}, "sites": {"on the Ti site": {"solution energy, eV": {"r²SCAN": 0.58, "PBEsol": 0.54, "RPBE": 0.54, "optB86b-vdW": 0.51}, "agreement": "r²SCAN, PBEsol, RPBE and optB86b-vdW put it from 0.51 to 0.58 eV, a spread of 12% of r²SCAN's value.", "in r²SCAN": {"guest's nearest atoms' distances, Å": {"Ti": [2.71, 2.71, 2.78, 2.78, 2.79, 2.79, 2.96, 2.98, 3.03, 3.03, 3.1, 3.11]}, "guest's moment, μB": 0.0, "relaxation volume, Å³": -2.3, "those distances in the perfect crystal, Å": {"Ti": [2.87, 2.87, 2.87, 2.87, 2.87, 2.87, 2.94, 2.94, 2.94, 2.94, 2.94, 2.94]}, "guest's distance from the site, Å": 0.3, "largest move of a host atom, Å": 0.11, "strain energy of the fixed cell, eV": 0.0, "atoms around the guest (x y z from it, Å)": "Ti -1.52 -2.25 0.00; Ti 1.52 -2.25 0.00; Ti 1.47 -0.51 2.31; Ti 1.47 -0.51 -2.31; Ti -1.48 -0.50 -2.31; Ti -1.48 -0.50 2.31; Ti 2.94 0.33 0.00; Ti -2.96 0.33 0.00; Ti -0.01 1.95 -2.32; Ti -0.01 1.95 2.32; Ti 1.45 2.74 0.00; Ti -1.47 2.74 0.00"}}}, "compared": {"each route's highest saddle over the guest on its lowest site, eV": {"by vacancies": {"r²SCAN": 2.58, "PBEsol": 2.45, "RPBE": 2.35, "optB86b-vdW": 2.4}}}, "notes_on_the_results": {"doubts": ["The route by vacancies has doubts, which its own record lists."]}, "run_times": ["r²SCAN relaxation of the perfect supercell, in our DFT code (96 atoms): 96 s on 16 vCPUs (AMD EPYC).", "r²SCAN single points at the full cutoff, on the fine mesh with a search for lower electronic states, and on the coarse mesh, in our DFT code, 2 runs (96 atoms): 703 to 1,334 s each on 16 vCPUs (AMD EPYC).", "single points in PBEsol, RPBE, optB86b-vdW, in our DFT code, 2 runs (96 atoms): 159 to 252 s each on 8 vCPUs (AMD EPYC, Intel Xeon).", "relaxations of a reference crystal or molecule in each functional, in our DFT code, 4 runs (1 to 2 atoms): 5 to 13 s each on 8 vCPUs (AMD EPYC).", "a search for single sites' forms with the learned potential PET-OMat-S 1.0, which only proposes structures (96 atoms): 104 s on 4 vCPUs (AMD EPYC).", "r²SCAN relaxations of one site, in our DFT code (96 atoms): 476 s on 8 vCPUs (AMD EPYC)."]}